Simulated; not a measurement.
{"material": "amorphous Si₇₃Al₂₇ oxynitride with 73% N", "nominal_atomic_percent": {"Al": 11.41, "N": 42.15, "O": 15.59, "Si": 30.85}, "how_its_cells_were_made": "The learned potential PET-MAD-S 1.6 cooled 6 melts of about 98 atoms (starting temperature 3900 to 4200 K) at 85 to 93 K/ps, with its pressure corrected to DFT's, to 45% of their starting temperature, and then to 300 K in a few ps. VASP, in r²SCAN+rVV10 without spin, then relaxed each glass's atoms and volume at 0 K. Springs kept the hot anions from pairing. So fast a quench leaves more disorder than a real glass has, and the composition may really crystallise or unmix.", "cell": "Number 6 of 6. One cell's values scatter about the glass's.", "atoms_in_the_cell": {"Al": 12, "N": 42, "O": 17, "Si": 31}, "structure": {"method": "A learned potential's quench, last relaxed in r²SCAN+rVV10 by our DFT code.", "cubic_cell_side_angstrom": 10.32, "positions_angstrom": {"Al": [[7.32, 2.3, 3.37], [4.23, 7.36, 0.35], [2.15, 2.18, 3.55], [9.79, 3.28, 8.3], [5.13, 7.09, 7.35], [9.27, 1.17, 6.71], [0.95, 3.5, 0.93], [1.22, 0.28, 7.83], [7.32, 7.31, 1.76], [3.5, 8.75, 3.1], [0.02, 8.48, 6.63], [5.79, 1.59, 9.92]], "N": [[7.32, 6.62, 3.64], [8.64, 8.22, 7.11], [2.06, 8.61, 4.22], [3.51, 10.29, 1.96], [7.57, 0.47, 7.0], [3.74, 4.08, 5.36], [1.81, 5.14, 1.31], [0.79, 6.98, 6.03], [6.0, 7.64, 0.55], [1.06, 8.9, 0.9], [5.12, 0.81, 5.75], [2.44, 0.84, 4.7], [1.75, 3.61, 9.49], [0.27, 10.21, 6.08], [9.09, 2.1, 3.85], [6.41, 3.67, 4.21], [6.1, 0.95, 3.1], [3.11, 8.74, 9.84], [6.15, 8.04, 6.21], [1.05, 2.16, 2.12], [8.45, 5.87, 1.39], [9.11, 4.76, 4.08], [2.95, 9.85, 7.18], [2.74, 0.85, 9.53], [1.47, 6.5, 8.97], [8.0, 9.29, 9.54], [3.81, 5.78, 9.88], [0.16, 10.12, 3.21], [8.42, 4.59, 8.56], [4.53, 4.69, 2.52], [2.47, 5.95, 4.01], [3.42, 6.62, 6.77], [2.65, 2.15, 7.1], [9.48, 2.99, 6.45], [9.57, 3.73, 0.22], [10.31, 7.22, 3.18], [4.88, 2.31, 0.99], [8.85, 1.17, 1.25], [5.82, 5.51, 7.99], [5.19, 8.76, 3.79], [0.43, 8.91, 8.51], [8.5, 8.79, 1.82]], "O": [[6.29, 10.31, 0.43], [6.49, 2.99, 7.19], [1.63, 4.66, 6.99], [5.1, 6.18, 4.74], [7.37, 2.21, 9.67], [5.17, 0.88, 8.41], [6.05, 4.58, 0.11], [5.24, 8.73, 8.58], [3.49, 7.25, 1.98], [7.22, 3.24, 1.79], [3.93, 2.38, 3.38], [9.22, 6.89, 9.54], [4.34, 3.28, 8.91], [7.49, 5.29, 6.07], [10.23, 1.46, 8.31], [1.23, 3.29, 4.75], [7.44, 9.61, 4.77]], "Si": [[6.05, 7.53, 4.59], [3.39, 0.78, 6.1], [9.08, 8.28, 8.73], [4.64, 1.24, 2.27], [6.37, 8.86, 9.82], [7.44, 9.15, 6.39], [2.87, 2.51, 8.84], [1.27, 7.13, 4.38], [6.17, 1.4, 7.01], [3.03, 5.67, 2.4], [2.29, 3.51, 6.09], [2.21, 5.25, 9.94], [4.74, 3.75, 4.01], [8.82, 5.35, 10.08], [9.96, 1.3, 2.61], [8.3, 2.66, 0.57], [7.13, 4.55, 7.46], [8.07, 10.05, 0.78], [5.58, 3.8, 1.43], [10.18, 8.72, 2.25], [7.42, 5.03, 4.51], [5.92, 10.19, 4.38], [9.09, 6.03, 2.95], [1.8, 6.3, 7.23], [2.48, 10.04, 0.63], [3.83, 9.89, 8.6], [1.42, 8.11, 9.65], [9.76, 3.34, 4.85], [1.19, 10.02, 4.6], [4.97, 4.8, 9.22], [3.63, 5.82, 5.3]]}}, "density": {"method": "The volume that VASP's r²SCAN+rVV10 gave after the learned potential's quench.", "known_error": "It was 4% from the measured density (root mean square) in 45 oxide glasses and dense films.", "g_per_cm3": 3.1}, "thermal_conductivity": {"method": "Calculated by the harmonic theory of Allen and Feldman, in r²SCAN+rVV10 without spin, by our plane-wave PAW DFT code. That relaxed the cell's atoms again at its volume, to 0.003 eV/Å, and found its force constants by perturbation theory, at 500 eV and Γ. They were interpolated to 4×4×4 wavevectors, with the long-ranged forces of the Born charges. A mode's diffusivity sums its couplings to the others by the heat flux, and we gave that sum's delta function a Gaussian's standard deviation of 1.7 meV, which is four spacings of the lower half of the modes. The modes have Bose–Einstein statistics, and the structure is frozen at every temperature. Anharmonicity, the long free paths of sound waves, any electrons' heat and a film's interfaces are left out.", "known_error": "It usually reads low, and it failed its check on films. For about 55 bulk oxide glasses at room temperature, it gave a median 0.8 of the measured value, and 0.65 to 1.1 for eight in ten. About a quarter of those were measured as diffusivities, which we multiplied by our own heat capacities. For 19 oxide and nitride films the median was 0.8 too, but that range was 0.5 to 1.6, and it predicted the changes between one laboratory's films no better than assuming none. In–Zn and In–Ga–Zn oxides read 0.45 to 0.75, and no oxide of Hf or Zr could be checked. Other temperatures are nearly unchecked, and the cold values can be much lower still, as Si₃N₄'s was at 100 K.", "cautions": ["Some of these results are doubtful; see the notes after them."], "at_300_k_w_per_m_k": 1.44, "along_x_y_and_z_at_300_k_w_per_m_k": [1.4, 1.46, 1.45], "by_temperature_w_per_m_k": {"100 K": 0.522, "150 K": 0.85, "200 K": 1.1, "250 K": 1.29, "300 K": 1.44, "400 K": 1.63, "500 K": 1.74, "600 K": 1.81}, "notes_on_the_results": {"cautions": ["In this cell, halving or doubling the Gaussian changes the value at 100 K by 15%."]}}, "dielectric_response": {"method": "Perturbation theory in r²SCAN+rVV10 by our DFT code, on a shifted 2×2×2 mesh, with the ions' part from the harmonic modes at Γ. One soft mode can dominate that part in a cell.", "known_error": "These weren't themselves checked against measurements. In 356 oxide cells both constants were a median 2% above those of a method in VASP, whose static constant erred by about 25% against measured oxides. That one was 1.6 to 1.8 times too high for five of nine films with much La or Zr, and only 0.4 to 0.6 of the four highest measured constants, those of Nb₂O₅, SrTa₂O₆, LaLuO₃ and a bismuth borate.", "electronic_dielectric_constant": 3.8, "static_dielectric_constant": 9.02, "mean_born_charges_e": {"Al": 2.79, "N": -2.38, "O": -2.09, "Si": 3.29}}, "run_times": ["r²SCAN+rVV10 relaxation, perturbation theory with a field and Allen–Feldman sums in our DFT code (102 atoms): 441 s on 16 vCPUs (AMD EPYC)."]}